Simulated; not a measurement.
{"formula": "KLi2PSe4", "space_group": "I-42m", "property": "band gap", "method": {"name": "HSE06, without phonons or spin–orbit coupling, but for the values that name the coupling", "program": "dft", "known_error": "In our tests on 150 semiconductors to which it gave 1 to 4 eV, HSE06 missed the measured gap by 0.3 eV on average, and was up to about 1 eV too narrow in ionic ones."}, "notes": ["In our tests on 16 gaps under 4 eV, HSE06 with the coupling was 0.2 eV narrower than measured on average, and it can be 1 eV narrower in an ionic crystal.", "Coordinates of k are in the reciprocal axes of the conventional cell."], "values": {"band_gap_eV": 2.31, "gap_type": "direct", "valence_top_at": "zone-boundary point k = (0, 0, 1)", "conduction_bottom_at": "zone-boundary point k = (0, 0, 1)", "least_direct_gap_eV": 2.31, "band_gap_with_spin_orbit_eV": 2.26}, "structure": {"cell": {"a": 6.828, "c": 8.338}, "sites": [["K", "2a", 0, 0, 0], ["Li", "4d", 0, 0.5, 0.25], ["P", "2b", 0, 0, 0.5], ["Se", "8i", 0.1886, 0.1886, 0.3496]], "relaxed_in": "r²SCAN+rVV10", "starting_structure": "a calculated one from the Alexandria database"}, "ground_state": {"method": "r²SCAN+rVV10", "program": "dft", "energy_above_hull_meV_per_atom": 0, "band_gap_eV": 1.7, "magnetic_order": "none"}, "notes_on_the_results": {"notes": ["The gap with spin–orbit coupling is HSE06's, less the 0.05 eV that the coupling takes from the gap in r²SCAN on this structure."]}, "run_times": {"this_property": ["HSE06 single point with band energies (8 atoms, 75 k-points, bands at 3 k-points): 17 s on 16 vCPUs (AMD EPYC).", "r²SCAN single point, 2 runs (8 atoms): 4 s (75 k-points) and 7 s (192 k-points) on 4 vCPUs (AMD EPYC).", "r²SCAN single point with band energies, 2 runs (8 atoms, 75 k-points): 7 s (bands at 10 k-points) and 12 s (bands at 59 k-points) on 4 vCPUs (AMD EPYC).", "r²SCAN+SOC single point with band energies (8 atoms, 75 k-points, with a search for the band edges over many further k-points): 14 s on 16 vCPUs (AMD EPYC).", "Together these used 10 vCPU-minutes.", "Of these, the runs added for a study of the band edges with spin–orbit coupling (methods run: r²SCAN, r²SCAN+SOC) used 5.7 vCPU-minutes.", "A calculation may also rest on runs that weren't added for it."]}}